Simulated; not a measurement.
{"formula": "Cs2TiNb6O18", "space_group": "P-3m1", "property": "electric field gradients and quadrupole couplings", "method": {"name": "r²SCAN", "program": "dft", "known_error": "In our tests on 74 crystals, 83 quadrupole couplings of various elements lay typically 10% from the measured ones, and within 25% four times in five, though small ones can be far off."}, "notes": ["The gradients are for atoms at rest. Vzz is the tensor's principal value of largest size. A coupling is the size of eQVzz/h, for the isotope's tabulated quadrupole moment Q (Stone, IAEA, INDC(NDS)-0833, 2021). A site's number counts its element's sites in the structure's order.", "The remaining notes are on the crystal's structure and ground state.", "In a wide-gap oxide of Ti, V, Nb, Ta, Mo or W, the gap in r²SCAN is typically 0 to 15% below the measured edge of absorption, by our tests."], "caution": "Some of these results are doubtful; see the notes after them.", "values": {"sites": {"Cs": {"Vzz_1e21_V_per_m2": 0.33, "asymmetry": 0.0, "isotope": "133Cs", "quadrupole_coupling_size_MHz": 0.028, "highest_NQR_line_MHz": 0.006}, "Ti": {"Vzz_1e21_V_per_m2": -0.165, "asymmetry": 0.0, "isotope": "49Ti", "quadrupole_coupling_size_MHz": 0.986, "highest_NQR_line_MHz": 0.211}, "Nb": {"Vzz_1e21_V_per_m2": -2.64, "asymmetry": 0.39, "Vzz_axis": "towards a neighbouring O", "isotope": "93Nb", "quadrupole_coupling_size_MHz": 20.5, "highest_NQR_line_MHz": 3.37}, "O1": {"Vzz_1e21_V_per_m2": 0.81, "asymmetry": 0.72, "isotope": "17O", "quadrupole_coupling_size_MHz": 0.504, "highest_NQR_line_MHz": 0.14}, "O2": {"Vzz_1e21_V_per_m2": 2.09, "asymmetry": 0.9, "isotope": "17O", "quadrupole_coupling_size_MHz": 1.29, "highest_NQR_line_MHz": 0.347}, "O3": {"Vzz_1e21_V_per_m2": -1.75, "asymmetry": 0.39, "isotope": "17O", "quadrupole_coupling_size_MHz": 1.08, "highest_NQR_line_MHz": 0.315}}}, "structure": {"cell": {"a": 7.583, "c": 8.168}, "sites": [["Cs", "2d", "1/3", "2/3", 0.1358], ["Ti", "1a", 0, 0, 0], ["Nb", "6i", 0.1684, 0.8316, 0.6496], ["O", "6i", 0.1211, 0.8789, 0.8623], ["O", "6i", 0.1429, 0.8571, 0.3984], ["O", "6i", 0.4485, 0.5515, 0.6631]], "relaxed_in": "r²SCAN", "starting_structure": "a guess, made by putting other elements into another crystal's structure, and relaxing or resizing it with learned potentials"}, "ground_state": {"method": "r²SCAN", "program": "dft", "energy_above_hull_meV_per_atom": 0, "magnetic_order": "none"}, "notes_on_the_results": {"notes": ["By Löwdin's projections, Nb's d orbitals hold 3.02 electrons, and dxy + dx²−y² − (dxz + dyz)/2 − dz² is −0.07, with z along the axis of Vzz. These counts move charge from anions to cations, so they compare only between sites with like neighbours, and to about 0.03 electron. A positive imbalance makes Vzz more positive, but uneven p orbitals, which aren't counted, often outweigh it.", "Where the asymmetry is near 1, Vzz's sign and axis say little."]}, "run_times": {"this_property": ["r²SCAN single point with electric field gradients (27 atoms, 5×5×5 k-mesh): 11 s on 16 vCPUs (Intel Xeon).", "r²SCAN single point (27 atoms, 5×5×5 k-mesh): 15 s on 16 vCPUs (Intel Xeon).", "Together these used 6.9 vCPU-minutes."]}}